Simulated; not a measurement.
{"formula": "Ag8Sb5As3S16", "space_group": "P1", "property": "refractive index and optical absorption", "method": {"name": "r²SCAN by independent particles, moved to HSE06's gap, without excitons, local fields, phonons or spin–orbit coupling", "program": "dft", "known_error": "In our tests on 54 crystals with direct gaps over 1.2 eV, it missed the refractive index measured below the gap by 3% on average, while Abbe numbers were about a quarter too high, and absorption near the edge was often only half the measured."}, "notes": ["If p, d or f levels of Sb form a band edge, spin–orbit coupling mixes them, which can brighten a weak or forbidden transition, though not one that parity forbids, and can shrink the spread between polarisations.", "The onsets share the error of HSE06's gap. In our tests on 80 compounds of Cu or Ag, HSE06 missed the measured gap by 0.35 eV on average, and was usually too narrow.", "Coordinates of k are in the reciprocal axes of the conventional cell.", "The remaining notes are on the crystal's structure and ground state.", "r²SCAN puts Cu's and Ag's filled d levels too high, so such a compound's gap is typically 0.6 to 1.1 eV too narrow, and can close."], "caution": "Some of these results are doubtful; see the notes after them.", "structure": {"cell": {"a": 5.925, "b": 8.681, "c": 13.781, "alpha": 96.22, "beta": 90.15, "gamma": 89.97}, "sites": [["Ag", "1a", 0, 0, 0], ["Ag", "1a", -0.0027, 0.5038, 0.4989], ["Ag", "1a", 0.0172, 0.0853, 0.6337], ["Ag", "1a", 0.4781, 0.0478, 0.7826], ["Ag", "1a", 0.4936, 0.1515, 0.4161], ["Ag", "1a", 0.4974, 0.6488, 0.9172], ["Ag", "1a", 0.5156, 0.5546, 0.2809], ["Ag", "1a", 0.9772, 0.5914, 0.1328], ["Sb", "1a", 0.0293, 0.8597, 0.349], ["Sb", "1a", 0.4705, 0.2886, 0.067], ["Sb", "1a", 0.52, 0.4036, 0.6672], ["Sb", "1a", 0.533, 0.789, 0.5579], ["Sb", "1a", 0.9651, 0.353, 0.8495], ["As", "1a", 0.009, 0.2482, 0.2551], ["As", "1a", 0.4857, 0.8982, 0.1586], ["As", "1a", 0.9848, 0.7446, 0.7561], ["S", "1a", 0.0523, 0.1457, 0.4016], ["S", "1a", 0.0843, 0.4948, 0.3134], ["S", "1a", 0.1078, 0.3803, 0.6563], ["S", "1a", 0.118, 0.8229, 0.5335], ["S", "1a", 0.3683, 0.7568, 0.7598], ["S", "1a", 0.3762, 0.3156, 0.8785], ["S", "1a", 0.4082, 0.6517, 0.0997], ["S", "1a", 0.4409, 0.003, 0.0134], ["S", "1a", 0.5532, 0.5035, 0.505], ["S", "1a", 0.5856, 0.1355, 0.5982], ["S", "1a", 0.6163, 0.824, 0.3759], ["S", "1a", 0.6241, 0.2621, 0.259], ["S", "1a", 0.8693, 0.883, 0.1542], ["S", "1a", 0.8796, 0.3242, 0.0372], ["S", "1a", 0.9096, 0.9909, 0.8161], ["S", "1a", 0.9386, 0.6391, 0.9012]], "relaxed_in": "r²SCAN", "starting_structure": "a calculated one from the Materials Project"}, "values": {"refractive_index_at_long_wavelengths": 3.07, "electronic_permittivity": 9.43, "refractive_index_at_589_nm": 3.62, "refractive_index_at_589_nm_by_polarisation": {"at 21° from a": 3.48, "at 45° from b": 3.53, "at 35° from c": 3.85}, "birefringence_at_long_wavelengths": 0.255, "birefringence_at_589_nm": 0.371, "abbe_number": null, "onset_of_direct_absorption_at_1_per_μm_eV": 1.92, "onset_above_band_gap_eV": 0.07, "onset_of_direct_absorption_at_10_per_μm_eV": 2.51, "direct_absorption_at_589_nm_per_μm": 3.4, "efficiency_of_an_ideal_solar_cell_0.5_μm_thick_by_direct_absorption_percent": 23.0}, "ground_state": {"method": "r²SCAN", "program": "dft", "energy_above_hull_meV_per_atom": 11, "magnetic_order": "none"}, "notes_on_the_results": {"notes": ["Every transition is moved up by 0.56 eV, which makes the least direct gap 1.89 eV, as in HSE06. The band gap in HSE06 is 1.85 eV, and without phonons nothing is absorbed between the two.", "The transition across r²SCAN's least direct gap, at a point near k = (0.45, −0.05, 0.04), is weak: its Kane energy 2|p|²/m is 0.31 eV, as a mean over polarisations. The first transition at that point whose mean Kane energy is 1 eV or more lies 1.03 eV higher.", "Some polarisation reaches 1 per μm at 1.89 eV, and at 2.05 eV all of them do, a spread of 0.16 eV. The first polarisation lies at 25° from b and the last at 7° from c, 79° apart.", "Up to 9 eV, the mean ε₂, smoothed by 0.1 eV, has a peak of 13 at 3.6 eV.", "Light of 589 nm lies above the direct gap, so the index there is the real part of a complex one, which we haven't tested and which can change fast with the wavelength. The mean index rises by 0.3958 from 656 to 486 nm, for an Abbe number of 6.6, which doesn't count, since the crystal absorbs at or near those wavelengths.", "Sunlight (AM1.5G) offers 18.3 mA/cm² above the band gap of 1.85 eV, of which a film 500 nm thick on a mirror, with no reflection at its front, absorbs 16.2. With only the radiative loss of a perfect absorber with that gap, a film's efficiency would be 23.0%."]}, "run_times": {"this_property": ["HSE06 single point with band energies (32 atoms, 18 k-points, bands at 7 k-points): 1.9 min on 32 vCPUs (AMD EPYC).", "r²SCAN single point with independent-particle optics (32 atoms, 24 k-points, 12-point k-mesh for the optics, 316 bands, k·p interpolation between the k-points): 88 s on 16 vCPUs (AMD EPYC).", "r²SCAN single point with independent-particle optics (32 atoms, 24 k-points, 1 k-point for the optics, 46 empty bands): 43 s on 16 vCPUs (AMD EPYC).", "Together these used 95 vCPU-minutes."]}}